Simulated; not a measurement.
{"fragment": "CH3NCH", "formula": "C2H4N", "face": "RhAl(110)", "about": "Part of a network of reactions for the thermal atomic layer deposition of RhAl on itself. The slab was cut from the crystal at rev-vdW-DF2's lattice (a = 2.990 Å), and is 6.4 Å thick, with its lowest 50% of atoms held and Al and Rh outermost. In rev-vdW-DF2 it had the lowest surface energy of 8 endings of 5 low-index faces that aren't polar, each in its smallest cell, at chemical potentials midway between those of the film's equilibria with its two neighbouring solids. In rev-vdW-DF2's tests of this slab with Cl, CO and an adatom, a finer k-mesh than the energies' moved an energy of adsorption by up to 0.04 eV (2.3%), a wider cell (where the site was the same) by 0.009 eV (0.5%), and more held layers by 0.06 eV (3.7%), where the percentages are of those energies' mean size.", "method": "Plane-wave PAW DFT. rev-vdW-DF2 made the structures and vibrations, from starts that learned potentials proposed, and r²SCAN+rVV10, optB88-vdW and RPBE are single points on those structures. optB88-vdW is close kin to rev-vdW-DF2, so their agreement shows little, and RPBE has no dispersion, so it binds large fragments too weakly. A star marks what is adsorbed. Each fragment is alone in its cell on a clean face, where a film that grows is crowded and rough. Energies are electronic, with no zero-point energy unless they say so. The slab is Al32Rh32, with its lowest 32 atoms held, in a cell of 1.01 nm² by 22.5 Å, with a dipole correction. Its k-mesh is 2×2 shifted for structures and 3×3 for energies, which are extrapolated from a Gaussian smearing of 0.2 eV. Each energy had a search for lower electronic states. rev-vdW-DF2's also tested for a magnet, and the other methods have spin only where it found one. Free molecules and solids were relaxed in rev-vdW-DF2 too, in cells and meshes of their own, and each method has one cutoff for them and the slab. Atoms count as bonded within 1.22 times the sum of their covalent radii plus 0.1 Å, and hollows of different stacking aren't told apart. Wavenumbers are with the slab held still, so by the reduced mass the stretch of a bond to one of its atoms is too low, by up to about half where that atom is much the lighter.", "search": "The learned potential PET-MAD relaxed 112 starts, which were made by docking it at random sites. It then tried 64 changes to the lowest. Another learned potential relaxed 144 more starts. DFT relaxed 5 of the proposed structures.", "known_errors": ["Against 9 binding energies of H, O and small molecules on Ru, Rh and Ir, derived from measurements, the mean absolute error was 0.33 eV (29% of the mean size) in rev-vdW-DF2, 0.49 (43%) in r²SCAN+rVV10, 0.33 (29%) in optB88-vdW and 0.29 (25%) in RPBE. In rev-vdW-DF2, all of them were too strong. RPBE's error is mostly that of NH₃ and two alkanes, which it binds too weakly or not at all. In rev-vdW-DF2, 7 differences between them of over 0.2 eV (0.61 on average) were 25% off, and 100% had the right sign. So rev-vdW-DF2 missed our pass mark (0.2 eV and 25%, with differences under 50% off and 85% right in sign). Trends between faces are barely tested. No measured case had a halogen, a precursor or a large ligand, or was on Mo or a compound.", "A random 75 early fragments were searched again, about three times as hard and from another seed. In rev-vdW-DF2 that found a state over 0.1 eV lower (3% of a mean formation energy) in 6 of them, by at most 0.8 eV. The larger ones among them had had about 50 to 65 starts on PET-MAD, where later ones have 112."], "formation_energy_eV": {"reaction": "2 CH4(g) + NH3(g) → CH3NCH* + 3.5 H2(g)", "rev-vdW-DF2": 1.92, "r²SCAN+rVV10": 2.15, "optB88-vdW": 1.91, "RPBE": 3.02, "range": "1.11 eV, 49% of their mean size (0.24 eV without RPBE)", "signs": "agree"}, "in_rev-vdW-DF2": {"bonded": "C to 2 Rh; N to 1 Al and 1 Rh", "bonds_to_the_slab_Å": {"C1–Rh(s)": [2.03, 2.31], "N3–Al(s)": [1.96], "N3–Rh(s)": [2.31]}, "own_bonds_Å": {"C1–H2": 1.1, "C1–N3": 1.35, "N3–C4": 1.47, "C4–H5": 1.1, "C4–H6": 1.1, "C4–H7": 1.1}, "bader_charge_e": -0.69, "bader_charges_e": {"C1": 0.21, "H2": 0.04, "N3": -1.32, "C4": 0.31, "H5": 0.02, "H6": 0.02, "H7": 0.03}, "work_function_eV": {"clean": 5.05, "with_it": 4.37}, "d_band_centre_of_the_bonded_atoms_when_clean_eV": -1.61, "largest_move_of_a_slab_atom_Å": 0.18, "wavenumbers_cm-1": "109 157 178 206 267 331 393 621 808 935 1083 1100 1246 1284 1394 1421 1438 2919 2926 2997 3012", "poses_and_their_eV_above_it_on_the_structures_mesh": [["C to 2 Rh; N to 1 Al and 1 Rh", 0.0], ["C to 1 Rh; N to 1 Al", 0.04], ["C to 1 Rh; N to 1 Rh", 0.18], ["C to 1 Al and 1 Rh; N to 1 Al and 1 Rh", 0.26]], "structure_Å": "C1 0.00 0.00 1.53; H2 -0.56 0.38 2.40; N3 0.47 -1.27 1.65; C4 0.28 -2.02 2.89; H5 -0.73 -1.86 3.30; H6 0.44 -3.09 2.69; H7 1.04 -1.70 3.62; Rh(s) 0.58 1.05 -0.12; Rh(s) -1.07 -1.29 -0.07; Al(s) 1.66 -1.51 0.10"}, "run_times": ["a search for a fragment's poses with the learned potential PET-MAD (71 atoms): 327 s on 16 vCPUs (AMD EPYC).", "relaxations with a learned potential, and not DFT (71 atoms): 22 s on one shared H100.", "rev-vdW-DF2 relaxation of a slab, 6 runs (64 to 71 atoms): 21 to 144 s each on 16 vCPUs (AMD EPYC, Intel Xeon).", "rev-vdW-DF2 single point on a slab, with a search for lower electronic states, 4 runs (64 to 71 atoms): 12 to 402 s each on 16 vCPUs (AMD EPYC, Intel Xeon).", "r²SCAN+rVV10 single point on a slab, with a search for lower electronic states, 2 runs (64 to 71 atoms): 55 to 99 s each on 16 vCPUs (AMD EPYC).", "optB88-vdW single point on a slab, with a search for lower electronic states, 2 runs (64 to 71 atoms): 19 to 34 s each on 16 vCPUs (AMD EPYC).", "RPBE single point on a slab, with a search for lower electronic states, 2 runs (64 to 71 atoms): 16 to 17 s each on 16 vCPUs (AMD EPYC).", "rev-vdW-DF2 force constants of an adsorbate by finite differences in the DFT code, 2 runs (71 atoms): 168 to 229 s each on 16 vCPUs (AMD EPYC)."]}